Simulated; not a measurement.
{"formula": "AgGe3Te4", "space_group": "Imm2", "property": "Bader charges", "method": {"name": "r²SCAN+rVV10, with Bader's analysis of the density", "program": "our DFT code", "known_error": "In our tests on over 100 crystals, our DFT code's and VASP's mean charges of an element differed by 0.01 e in the median, and by about 0.3 e at most, in perchlorates, where our DFT code's match a calculation with all the electrons."}, "notes": ["A Bader charge is not an oxidation state: in a salt it's usually smaller, and in an alloy it also counts how the atoms share the space.", "Our own script averages the atoms' charges, and gives any maximum of the density on a bond between two like atoms of a non-metal or metalloid to those atoms.", "Electrons between the atoms, as in an electride, count as an atom's unless the density has a maximum there.", "The values leave out spin–orbit coupling."], "caution": "The crystal's structure or ground state is in some doubt; see the notes after the results.", "structure": {"cell": {"a": 5.854, "b": 11.813, "c": 5.937}, "sites": [["Ag", "2a", 0, 0, 0], ["Ge", "2b", 0, 0.5, 0.0156], ["Ge", "4d", 0, 0.2499, 0.5138], ["Te", "2a", 0, 0, 0.4913], ["Te", "2b", 0, 0.5, 0.4812], ["Te", "4d", 0, 0.2525, 0.9787]], "relaxed_in": "r²SCAN+rVV10", "starting_structure": "a calculated one from the Alexandria database"}, "values": {"mean_charges_e": {"Ag": 0.18, "Ge": 0.4, "Te": -0.35}, "mean_basin_volumes_Å3": {"Ag": 20.4, "Ge": 19.7, "Te": 31.4}}, "ground_state": {"method": "r²SCAN+rVV10", "program": "our DFT code", "energy_above_hull_meV_per_atom": 32, "magnetic_order": "none"}, "notes_on_the_results": {"notes": ["The remaining notes are on the crystal's structure and ground state.", "Another structure of this formula, one from Alexandria in space group Pm, lies 5 meV per atom below the crystal."]}, "run_times": {"this_property": ["Our DFT code, r²SCAN+rVV10 single point with Bader charges (8 atoms, 432 k-points): 38 s on 4 vCPUs (AMD EPYC)."]}}